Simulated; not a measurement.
{"formula": "Y5Ge2Sb", "space_group": "I4/mcm", "property": "Mössbauer parameters", "of": {"nucleus": "121Sb"}, "method": {"name": "r²SCAN", "program": "dft", "known_error": "In our tests its isomer shifts missed 16 measured ones by 0.5 mm/s on average, and its quadrupole couplings missed 83 measured ones of various elements, three of them Sb's, by 10% in the median."}, "notes": ["The parameters are for atoms at rest. Velocities are for the γ ray of 37.13 keV. The coupling is eQVzz, for the ground level's tabulated quadrupole moment Q of −543 mb (Stone, IAEA, INDC(NDS)-0833, 2021).", "The hyperfine field rests on the calculated magnetic order, leaves out its orbital and dipolar parts, and isn't given as a value. At Sb in Pd₂MnSb it was 15% too large (Phys. Rev. C 13, OSTI 7362589).", "The isomer shift is against InSb, from the density at the nucleus by a straight line that is fitted to the measured shifts of 16 sites. In our tests that line put InSb itself at +0.47 mm/s, and not at zero. How well it ranks similar crystals hasn't been tested.", "Spin–orbit coupling is left out, which can move the gradients at and beside Sb. In our tests it moved some heavy elements' by next to nothing, and Bi's in Bi₂Se₃ by over half.", "The gradients are those of the magnetic state, whose order, uneven filling of the orbitals or slight distortion can give a site a gradient or an asymmetry that the structure's symmetry forbids.", "The remaining notes are on the crystal's structure and ground state.", "r²SCAN can give a metal moments that are too large, or that the real one lacks, and can choose the wrong order."], "values": {"sites": {"Sb": {"isomer_shift_mm_per_s": 1.72, "quadrupole_coupling_mm_per_s": -0.66, "Vzz_1e21_V_per_m2": 1.5, "asymmetry": 0, "Vzz_axis": "along c (towards a neighbouring Y)", "contact_hyperfine_field_T": null}}}, "structure": {"cell": {"a": 7.865, "c": 13.567}, "sites": [["Y", "4c", 0, 0, 0], ["Y", "16l", 0.1562, 0.6562, 0.1413], ["Ge", "8h", 0.3506, 0.8506, 0], ["Sb", "4a", 0, 0, 0.25]], "relaxed_in": "r²SCAN", "starting_structure": "a calculated one from the Alexandria database"}, "ground_state": {"method": "r²SCAN", "program": "dft", "energy_above_hull_meV_per_atom": 45, "magnetic_order": "ferromagnetic"}, "notes_on_the_results": {"notes": ["At Sb the calculation gives a contact hyperfine field of −1.3 T, counted as positive along the crystal's net spin moment.", "By Löwdin's projections, Sb's valence shell holds 1.51 s and 3.93 p electrons, of which the p orbital along the axis of Vzz holds 1.30 electrons, and the two across it 1.31 each on average. These counts move charge from anions to cations, so they compare only between sites with like neighbours, and to about 0.03 electron. In our tests an imbalance of under 0.2 electron followed the gradient poorly. In a few test crystals an s electron was worth about −19 mm/s of shift, and a p electron +1."]}, "run_times": {"this_property": ["r²SCAN single point with electric field gradients, 2 runs (16 atoms, spin-polarised): 46 s (245 k-points) and 66 s (432 k-points) on 16 vCPUs (AMD EPYC).", "r²SCAN single point (16 atoms, 245 k-points, spin-polarised): 64 s on 16 vCPUs (AMD EPYC).", "Together these used 47 vCPU-minutes."]}}